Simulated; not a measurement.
{"formula": "NaPdF6", "space_group": "R-3", "property": "relaxed structure and formation energy", "method": {"name": "r²SCAN", "program": "dft", "known_error": "On oxides and halides in our tests, it missed measured formation enthalpies by 0.07 eV per atom and volumes by 1% on average. Its competing phases and elements may have used any of our builds. Put on one zero, their energies agreed within 0.13 meV per atom in nine of ten, but about one magnetic run in fifty ended in another state."}, "notes": ["A learned potential took the relaxation's first steps, and DFT finished it. No distortion of lower symmetry was looked for, except any that an order of spins or orbitals brings, so the crystal may be unstable against one.", "The hull is built from a list of measured and predicted phases of these elements, in the same method. Most of those were relaxed by a learned potential and then loosely by DFT, which in a few left the potential's cell as it was.", "In our tests the cohesive energies of 22 transition metals missed by 0.4 eV per atom on average, and a compound carries its elements' errors in proportion.", "The states at the Fermi level are averaged over about 0.1 eV.", "The formation energy is relative to bcc Na, fcc Pd (ferromagnetic in r²SCAN, unlike the real metal; the moments lower that metal by about 10 meV per Pd atom) and F₂ molecules.", "Our list of phases has no other structure of this formula, so none was compared.", "Without a U, r²SCAN can turn an insulating oxide or halide with moments into a metal.", "r²SCAN can give a metal moments that are too large, or that the real one lacks, and can choose the wrong order."], "caution": "Some of these results are doubtful; see the notes after them.", "structure": {"cell": {"a": 5.112, "c": 14.414}, "sites": [["Na", "3a", 0, 0, 0], ["Pd", "3b", 0, 0, 0.5], ["F", "18f", 0.0201, 0.3087, 0.4245]], "relaxed_in": "r²SCAN", "before_relaxation": {"source": "a calculated one from the Alexandria database", "space_group": "R-3", "cell": {"a": 5.258, "c": 14.663}, "sites": [["Na", "3a", 0, 0, 0], ["Pd", "3b", 0, 0, 0.5], ["F", "18f", 0.0168, 0.3051, 0.4244]]}}, "values": {"formation_energy_eV_per_atom": -1.712, "energy_above_hull_meV_per_atom": 0, "cohesive_energy_eV_per_atom": 3.02, "band_gap_eV": 0.0, "states_at_fermi_level_per_eV_per_atom": 0.72, "unenhanced_sommerfeld_coefficient_mJ_per_K2_per_mol_of_atoms": 1.7, "density_g_per_cm3": 3.72, "volume_Å3_per_atom": 13.59, "magnetic_order": "ferromagnetic", "kind_of_order_is_decided_in_this_method": true, "net_moment_μB_per_formula_unit": 1.0, "dimensions_of_bonding": 3, "is_polar": false, "nearest_neighbours_Å": {"Pd–F": 1.88, "Na–F": 2.29}, "neighbours": {"Na": "6 F at 2.29 Å [NaF₆ octahedron]", "Pd": "6 F at 1.88 Å [PdF₆ octahedron]", "F": "1 Pd at 1.88 Å and 1 Na at 2.29 Å"}, "shortest_distances_of_other_pairs_Å": {"Na–Pd": 3.81}, "lowest_mixture_of_other_formulas": [{"formula": "Na2PdF6", "space_group": "P321", "share_of_atoms": 0.562, "formation_energy_eV_per_atom": -2.256, "structure_is_from": "the Materials Project"}, {"formula": "PdF4", "space_group": "I4_1md", "share_of_atoms": 0.312, "formation_energy_eV_per_atom": -1.362, "structure_is_from": "the Materials Project"}, {"formula": "F2", "space_group": "C2/c", "share_of_atoms": 0.125, "formation_energy_eV_per_atom": -0.048, "structure_is_from": "the Materials Project"}], "energy_above_that_mixture_meV_per_atom": -12}, "notes_on_the_results": {"notes": ["Through its 6 F, Na shares corners with 6 Pd. Through its 6 F, Pd shares corners with 6 Na.", "The Pd ions lie on a symmetry axis and, by a rough count from the net moment, may have their d level partly filled. Uniform strains that split it led to no clearly lower state, but no run started from a Jahn–Teller distortion that alternates from ion to ion. So r²SCAN could have missed a gap that needs such a distortion, or an order of the orbitals or charges."]}, "run_times": {"relaxation_and_ground_state": ["The learned potential PET-MAD, first guess at the structure, which DFT may not use (8 atoms): 16 s on 4 vCPUs (AMD EPYC).", "r²SCAN single point, 9 runs: from 7 s (8 atoms, 98 k-points, spin-polarised) to 16 s (16 atoms, 98 k-points, spin-polarised, light settings) on 4 vCPUs (Intel Xeon), summing to 99 s.", "r²SCAN single point, 7 runs (spin-polarised): from 5 s (8 atoms, 1,024 k-points) to 97 s (32 atoms, 256 k-points) on 16 vCPUs, summing to 3.1 min.", "r²SCAN relaxation (8 atoms, 432 k-points, spin-polarised, 6 steps): 26 s on 16 vCPUs (Intel Xeon).", "r²SCAN single point with band energies, 2 runs (8 atoms, 1,024 k-points, spin-polarised): 10 s (bands at 45 k-points) and 32 s (bands at 391 k-points) on 16 vCPUs (Intel Xeon).", "Together these used 75 vCPU-minutes."]}}